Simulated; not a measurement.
{"formula": "Na5H7Se4O18", "space_group": "P-1", "property": "electric field gradients and quadrupole couplings", "method": {"name": "r²SCAN", "program": "dft", "known_error": "In our tests on 74 crystals, 83 quadrupole couplings of various elements lay typically 10% from the measured ones, and within 25% four times in five, though small ones can be far off."}, "notes": ["The gradients are for atoms at rest. Vzz is the tensor's principal value of largest size. A coupling is the size of eQVzz/h, for the isotope's tabulated quadrupole moment Q (Stone, IAEA, INDC(NDS)-0833, 2021). A site's number counts its element's sites in the structure's order.", "Our tests had no ²H. Where water or a CH₃, NH₃ or NH₄ group turns, a measured coupling is an average, and can be far smaller.", "The remaining notes are on the crystal's structure and ground state.", "The gap in r²SCAN is typically 20 to 30% too narrow, by our tests."], "caution": "Some of these results are doubtful; see the notes after them.", "structure": {"cell": {"a": 5.935, "b": 7.256, "c": 9.869, "alpha": 102.67, "beta": 98.87, "gamma": 100.46}, "sites": [["Na", "1a", 0, 0, 0], ["Na", "2i", 0.1325, 0.169, 0.397], ["Na", "2i", 0.3433, 0.2588, 0.8053], ["H", "1f", 0.5, 0, 0.5], ["H", "2i", -0.0482, 0.3278, 0.9175], ["H", "2i", 0.1478, 0.395, 0.0542], ["H", "2i", 0.2803, 0.5546, 0.6201], ["Se", "2i", 0.2493, 0.6885, 0.3724], ["Se", "2i", 0.413, 0.7976, 0.825], ["O", "2i", 0.0528, 0.8178, 0.3962], ["O", "2i", 0.0951, 0.3, 0.9631], ["O", "2i", 0.2194, 0.915, 0.7725], ["O", "2i", 0.2264, 0.5124, 0.4514], ["O", "2i", 0.2575, 0.6094, 0.2055], ["O", "2i", 0.3074, 0.5585, 0.7242], ["O", "2i", 0.3307, 0.1253, 0.2073], ["O", "2i", 0.4147, 0.7753, 0.9842], ["O", "2i", 0.4842, 0.1616, 0.5552]], "relaxed_in": "r²SCAN", "starting_structure": "a measured one from the Crystallography Open Database"}, "values": {"sites": {"Na1": {"Vzz_1e21_V_per_m2": -2.14, "asymmetry": 0.63, "Vzz_axis": "towards a neighbouring O", "isotope": "23Na", "quadrupole_coupling_size_MHz": 5.39, "highest_NQR_line_MHz": 2.86}, "Na2": {"Vzz_1e21_V_per_m2": 0.28, "asymmetry": 0.61, "Vzz_axis": "at 68° to its shortest bond (to O)", "isotope": "23Na", "quadrupole_coupling_size_MHz": 0.694, "highest_NQR_line_MHz": 0.368}, "Na3": {"Vzz_1e21_V_per_m2": -0.73, "asymmetry": 0.66, "Vzz_axis": "at 24° to its shortest bond (to O)", "isotope": "23Na", "quadrupole_coupling_size_MHz": 1.84, "highest_NQR_line_MHz": 0.982}, "H1": {"Vzz_1e21_V_per_m2": -0.45, "asymmetry": 0.96, "isotope": "2H", "quadrupole_coupling_size_MHz": 0.031, "highest_NQR_line_MHz": 0.031}, "H2": {"Vzz_1e21_V_per_m2": 3.61, "asymmetry": 0.14, "isotope": "2H", "quadrupole_coupling_size_MHz": 0.25, "highest_NQR_line_MHz": 0.196}, "H3": {"Vzz_1e21_V_per_m2": 3.81, "asymmetry": 0.12, "isotope": "2H", "quadrupole_coupling_size_MHz": 0.263, "highest_NQR_line_MHz": 0.205}, "H4": {"Vzz_1e21_V_per_m2": 2.52, "asymmetry": 0.22, "isotope": "2H", "quadrupole_coupling_size_MHz": 0.174, "highest_NQR_line_MHz": 0.14}, "Se1": {"Vzz_1e21_V_per_m2": 6.21, "asymmetry": 0.14}, "Se2": {"Vzz_1e21_V_per_m2": 11.6, "asymmetry": 0.25}, "O1": {"Vzz_1e21_V_per_m2": 17.8, "asymmetry": 0.01, "isotope": "17O", "quadrupole_coupling_size_MHz": 11.0, "highest_NQR_line_MHz": 3.31}, "O2": {"Vzz_1e21_V_per_m2": -13.8, "asymmetry": 0.86, "isotope": "17O", "quadrupole_coupling_size_MHz": 8.53, "highest_NQR_line_MHz": 2.31}, "O3": {"Vzz_1e21_V_per_m2": 17.6, "asymmetry": 0.07, "isotope": "17O", "quadrupole_coupling_size_MHz": 10.9, "highest_NQR_line_MHz": 3.26}, "O4": {"Vzz_1e21_V_per_m2": 17.6, "asymmetry": 0.17, "isotope": "17O", "quadrupole_coupling_size_MHz": 10.9, "highest_NQR_line_MHz": 3.25}, "O5": {"Vzz_1e21_V_per_m2": 17.8, "asymmetry": 0.04, "isotope": "17O", "quadrupole_coupling_size_MHz": 11.0, "highest_NQR_line_MHz": 3.3}, "O6": {"Vzz_1e21_V_per_m2": -14.7, "asymmetry": 0.96, "isotope": "17O", "quadrupole_coupling_size_MHz": 9.09, "highest_NQR_line_MHz": 2.42}, "O7": {"Vzz_1e21_V_per_m2": 17.9, "asymmetry": 0.07, "isotope": "17O", "quadrupole_coupling_size_MHz": 11.1, "highest_NQR_line_MHz": 3.33}, "O8": {"Vzz_1e21_V_per_m2": 18.1, "asymmetry": 0.08, "isotope": "17O", "quadrupole_coupling_size_MHz": 11.2, "highest_NQR_line_MHz": 3.36}, "O9": {"Vzz_1e21_V_per_m2": 15.7, "asymmetry": 0.48, "isotope": "17O", "quadrupole_coupling_size_MHz": 9.71, "highest_NQR_line_MHz": 2.8}}}, "ground_state": {"method": "r²SCAN", "program": "dft", "energy_above_hull_meV_per_atom": 0, "magnetic_order": "none"}, "notes_on_the_results": {"notes": ["Where the asymmetry is near 1, Vzz's sign and axis say little."]}, "run_times": {"this_property": ["r²SCAN single point with electric field gradients (34 atoms, 112 k-points): 18 s on 16 vCPUs (AMD EPYC)."]}}